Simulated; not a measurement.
{"formula": "MgAg", "space_group": "Pm-3m", "property": "relaxed structure and ground state", "method": {"name": "B3LYP", "program": "dft", "in_general": "The crystal is relaxed with density functional theory in a plane-wave PAW code, using B3LYP, a hybrid functional that was fitted to molecules, with a fifth of exact exchange, with spin. DFT starts from a learned potential's guess (PET-MAD or PET-OMat) where that lies near the starting structure, and from the starting structure too where the guess goes far. A few collinear magnetic orders are tried wherever a moment survives, and the relaxation keeps the starting symmetry unless such an order lowers it. All this is at 0 K, for perfectly ordered crystals, without zero-point energy, spin–orbit coupling, a Hubbard U or long-range dispersion forces. Here r²SCAN relaxes each crystal first and searches its magnetic orders. B3LYP then relaxes it again on a coarser k-mesh, and its energy is corrected to the usual mesh by the change that r²SCAN shows between the two. In HSE06, where we tested it, that leaves an error of about 2 meV per atom in an insulator, and up to 20 in a metal. Where both functionals give a crystal no moments and a gap of over 0.15 eV, and r²SCAN shows that the coarser mesh displaces its structure, that is corrected in the same way."}, "notes": ["B3LYP began from r²SCAN's result, and ran on a coarser k-mesh. Its energy is corrected to the usual mesh by the change that r²SCAN shows between the two, which in a metal leaves it uncertain by 5 to 20 meV per atom."], "values": {"volume_Å3_per_atom": 18.95, "density_g_per_cm3": 5.79, "formation_energy_eV_per_atom": -0.279, "band_gap_eV": 0.0, "magnetic_order": "none"}, "structure": {"cell": {"a": 3.359}, "sites": [["Mg", "1a", 0, 0, 0], ["Ag", "1b", 0.5, 0.5, 0.5]], "relaxed_in": "B3LYP", "starting_structure": "a measured one from the Crystallography Open Database", "before_relaxation": {"space_group": "Pm-3m", "cell": {"a": 3.311}, "sites": [["Mg", "1a", 0, 0, 0], ["Ag", "1b", 0.5, 0.5, 0.5]]}}, "measured": ["Measured at an unlisted temperature: a = 3.311 Å (Matsuo et al., Scripta Metallurgica, 1978; COD 1509456). The relaxed volume is 4.4% larger."], "notes_on_the_results": {"notes": ["Relaxed MgAg: space group Pm-3m, 2 atoms in the primitive cell, 18.95 Å³ per atom, 5.79 g/cm³", "Neighbours: Mg has 8 Ag at 2.91 Å and 6 Mg at 3.36 Å. Ag has 8 Mg at 2.91 Å and 6 Ag at 3.36 Å.", "Formation energy: −0.279 eV per atom, from hcp Mg (space group P6_3/mmc) and fcc Ag (space group Fm-3m).", "Magnetism: no moments. No lower state with moments came from a search in r²SCAN.", "r²SCAN had relaxed the crystal to 18.03 Å³ per atom.", "Band gap (B3LYP): none, so it is a metal."]}, "run_times": {"this_calculation": ["The learned potential PET-MAD, first guess at the structure, which DFT may not use (2 atoms): 14 s on 4 vCPUs (Intel Xeon).", "r²SCAN single point, 6 runs (2 atoms): from 1 s (1,458 k-points, light settings) to 5 s (256 k-points, spin-polarised) on 4 vCPUs, summing to 18 s.", "r²SCAN relaxation, 2 runs (2 atoms, 4 steps): 6 s (2,916 k-points) and 8 s (5,488 k-points) on 4 vCPUs (AMD EPYC).", "B3LYP relaxation (2 atoms, 1,372 k-points, 5 steps): 61 s on 16 vCPUs (AMD EPYC).", "Together these used 19 vCPU-minutes."]}}